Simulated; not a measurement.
{"material": "C2/c Pd₅B₂(201) on I4/mcm Ta₂Si(112)", "family": "joints between two conductors", "design": {"substrate": "Ta2Si", "film": "Pd5B2", "fit": 1}, "method": "One abrupt interface between two stoichiometric slabs in vacuum, at 0 K, with the film strained to the substrate. Indices are on the axes of each space group's standard setting. Each crystal was relaxed beforehand in r²SCAN+rVV10 in VASP. The learned potential PET-MAD ranked its faces and endings, and with D3 chose the arrangement, and but for magnetic metals and some other magnets set the film's thinning and inner displacements and each slab's far face, which DFT holds as they are. r²SCAN+rVV10 in our DFT code (PAW, 480 eV, dipole correction) relaxed up to 6 Å on each side of the interface, and the same atoms of each slab alone, for up to three pairs of endings. The values are those of the pair with the highest work of separation less the cost of its two cuts, which is the potential's less what the bare slabs gain in DFT.", "check_against_measurements": {"summary": "The works were compared with published values for 30 pairs. The 6 pairs of solid elements, whose values rest on estimated surface energies, were 0.27 J/m² off (root mean square), but the 24 of a metal on a carbide, nitride or boride, mostly measured as liquid drops and then raised by 28% (the median by which the solid metals' calculated surface energies exceed their liquids' measured surface tensions), were 1.3 J/m² too high on average, and their differences hardly beat predicting none (1.15 against 1.26 J/m²). The work functions of 41 faces, nearly all of elements, were 0.31 eV off, and 0.11 eV too low on average. Works between other compounds, and the distance, are unchecked. About a fifth of the library was added after this comparison: most of its magnets, ordered alloys and semimetals, every crystal of over 24 atoms, and those with Pr, Nd or a noble gas.", "properties": {"work of separation": {"bar": "missed, with an error in a change of 1.18 J/m², against a bar of 0.45 and 1.44 for predicting no change", "least_change_taken_as_resolved": "1.45 J/m²"}, "contact potential": {"bar": "missed, with an error in a change of 0.41 eV, against a bar of 0.30 and 0.82 for predicting no change", "least_change_taken_as_resolved": "0.45 eV"}}}, "warnings": ["Nothing tests how far the two crystals would react in time, or whether this interface could be grown. Other faces, endings or oxygen contents can give very different values."], "caution": "Some of these results are doubtful; see the notes after them.", "substrate": {"formula": "Ta2Si", "space_group": "I4/mcm", "lattice_lengths_A": [6.152, 6.152, 5.042], "face": "(112)", "cells_in_the_ending": 1, "outer_planes_before_relaxing": "Ta, Ta at 0.8 Å, Ta₂Si₂ at 1.5 Å, Ta at 2.2 Å", "on_the_relaxed_bare_face": "each element's outermost atom lies at a depth of 0.0 Å for Ta and 1.0 Å for Si", "bare_work_function_eV": 3.81}, "film": {"formula": "Pd5B2", "space_group": "C2/c", "lattice_lengths_A": [12.818, 4.963, 5.477], "face": "(201)", "cells_in_the_ending": 1, "outer_planes_before_relaxing": "Pd₃B, B at 0.4 Å, Pd at 0.8 Å, Pd at 1.6 Å", "on_the_relaxed_bare_face": "each element's outermost atom lies at a depth of 0.0 Å for Pd and 0.2 Å for B", "note": "The lattice lengths are the unstrained crystal's, and the bare levels the strained film's.", "bare_work_function_eV": 4.83}, "fit": "2 cells of Pd₅B₂(201) on 2 of Ta₂Si(112), with [010] along [11-1], in 87.5 Å² and 156 atoms; the film is strained by +1.3% and −2.6% in the plane and +1.0% along its normal", "values": {"work_of_separation_J_per_m2": 4.55, "shortest_distance_across_A": 1.98, "contact_potential_eV": 1.03}, "standard_errors": {}, "definitions": {"work_of_separation_J_per_m2": "The energy to part the interface into two relaxed slabs, with the film still strained.", "shortest_distance_across_A": "The shortest distance between an atom of the substrate and one of the film.", "contact_potential_eV": "The film's work function less the substrate's, on the bare faces that join."}, "search": ["the learned potential PET-MAD, with D3's dispersion, relaxed 126 placings of 9 pairs of endings, and has a work of separation of 4.84 J/m² for this one", "Ta₂Si ends, before relaxing and in one cell of its face, in Ta, Ta at 0.8 Å, Ta₂Si₂ at 1.5 Å, Ta at 2.2 Å", "Pd₅B₂ ends, before relaxing and in one cell of its face, in Pd₃B, B at 0.4 Å, Pd at 0.8 Å, Pd at 1.6 Å"], "other_endings": ["in the same DFT with Pd₅B₂ ending in Pd, Pd at 0.9 Å, Pd₃B at 1.4 Å, B at 1.6 Å, which ranks 0.20 J/m² behind: contact potential +0.87 eV and work of separation 4.34 J/m², with a bare work function of 4.68 eV for Pd₅B₂ and B–Ta nearest across (its joined cell's furthest atom, of B, moved 1.70 Å; less sure, for a rearranged joined cell)", "in the same DFT with Pd₅B₂ ending in Pd, Pd₃B at 0.5 Å, B at 0.8 Å, Pd at 1.1 Å, which ranks 0.22 J/m² behind: contact potential +1.08 eV and work of separation 4.24 J/m², with a bare work function of 4.89 eV for Pd₅B₂ and B–Si nearest across (its joined cell's furthest atom, of B, moved 1.83 Å; less sure, for a rearranged joined cell and the start of a reaction or of mixing)"], "bonding": "shortest distance across 1.98 Å (B–Si, the film's atom first); contacts within 1.17 times their covalent radii and 0.7 Å of both atoms' shortest: B–Si 1.1 per nm² at 1.98 Å, B–Ta 16.0 per nm² at 2.23–2.82 Å, Pd–Si 5.7 per nm² at 2.38–2.65 Å, Pd–Ta 26.3 per nm² at 2.55–3.10 Å", "structure": {"cell_A": [[5.028, 0.0, 0.0], [0.0, 17.402, 0.0], [0.0, 0.0, 38.4]], "symbols": "Ta Ta Si Si Ta Ta Ta Ta Si Si Ta Ta Ta Ta Si Si Ta Ta Ta Ta Si Si Ta Ta Ta Ta Si Si Ta Ta Ta Ta Si Si Ta Ta Ta Ta Si Si Ta Ta Ta Ta Si Si Ta Ta Ta Ta Si Si Ta Ta Ta Ta Si Si Ta Ta Ta Ta Si Si Ta Ta Ta Ta Si Si Ta Ta Pd Pd B Pd Pd Pd B Pd Pd B Pd Pd Pd B Pd Pd B Pd Pd Pd B Pd Pd B Pd Pd Pd B Pd Pd B Pd Pd Pd B Pd Pd B Pd Pd Pd B Pd Pd B Pd Pd Pd B Pd Pd B Pd Pd Pd B Pd Pd B Pd Pd Pd B Pd Pd B Pd Pd Pd B Pd Pd B Pd Pd Pd B Pd Pd B Pd Pd Pd B", "substrate_atoms": 72, "positions_from_the_learned_potential_A": [[0.78, 0.84, 7.41], [0.77, 3.52, 7.41], [3.3, 17.36, 7.14], [3.3, 4.39, 7.15], [4.55, 6.53, 8.04], [3.16, 2.18, 8.58], [1.88, 5.11, 9.37], [1.88, 7.95, 9.36], [4.38, 4.32, 9.41], [4.38, 0.03, 9.4], [0.73, 2.18, 10.12], [4.34, 6.53, 10.84], [3.14, 0.79, 11.55], [3.14, 3.56, 11.55], [0.62, 17.4, 11.55], [0.62, 4.36, 11.55], [1.89, 6.53, 12.25], [0.58, 2.18, 13.0], [4.38, 5.1, 13.71], [4.38, 7.95, 13.71], [1.87, 4.35, 13.71], [1.87, 0.0, 13.71], [3.17, 2.17, 14.38], [1.78, 6.52, 15.19], [0.58, 0.78, 15.9], [0.56, 3.56, 15.86], [3.1, 17.39, 15.89], [3.09, 4.35, 15.83], [4.38, 6.52, 16.56], [3.01, 2.18, 17.26], [1.76, 5.17, 17.92], [1.79, 7.92, 18.01], [4.25, 4.34, 18.0], [4.27, 0.09, 18.2], [0.63, 2.29, 18.67], [4.18, 6.33, 19.59], [0.78, 9.54, 7.41], [0.77, 12.22, 7.41], [3.3, 8.66, 7.14], [3.3, 13.09, 7.15], [4.55, 15.23, 8.04], [3.16, 10.88, 8.58], [1.88, 13.81, 9.37], [1.88, 16.65, 9.36], [4.38, 13.02, 9.41], [4.38, 8.73, 9.4], [0.73, 10.88, 10.12], [4.34, 15.23, 10.84], [3.14, 9.49, 11.55], [3.14, 12.26, 11.55], [0.62, 8.69, 11.55], [0.62, 13.06, 11.55], [1.89, 15.23, 12.25], [0.58, 10.88, 13.0], [4.38, 13.8, 13.71], [4.38, 16.65, 13.71], [1.87, 13.05, 13.71], [1.87, 8.7, 13.71], [3.18, 10.88, 14.41], [1.79, 15.23, 15.22], [0.56, 9.46, 15.88], [0.59, 12.26, 15.86], [3.09, 8.7, 15.87], [3.1, 13.07, 15.91], [4.43, 15.26, 16.63], [3.02, 10.88, 17.31], [1.88, 13.69, 18.24], [1.77, 16.59, 18.03], [4.41, 13.04, 18.01], [4.29, 8.61, 18.14], [0.55, 10.79, 18.56], [4.53, 15.2, 19.5], [0.22, 3.89, 31.26], [1.32, 1.48, 30.5], [1.79, 14.0, 30.11], [3.84, 0.1, 30.2], [2.86, 3.73, 30.0], [1.31, 16.04, 30.17], [4.42, 2.1, 30.02], [3.76, 14.66, 29.68], [0.34, 3.45, 28.6], [4.81, 16.21, 28.7], [3.08, 1.79, 28.16], [1.08, 14.35, 28.11], [0.58, 0.59, 28.06], [2.33, 3.74, 27.87], [2.99, 16.42, 27.57], [1.32, 5.25, 26.66], [1.92, 0.48, 26.37], [3.75, 3.72, 26.2], [0.53, 16.16, 26.12], [1.25, 2.47, 26.13], [1.88, 14.41, 25.98], [3.86, 0.93, 25.61], [2.94, 15.85, 24.73], [4.89, 2.33, 24.29], [0.52, 14.26, 24.19], [1.25, 0.65, 24.19], [0.49, 4.32, 24.11], [4.89, 16.23, 23.97], [2.93, 2.79, 23.59], [3.93, 0.38, 22.83], [1.95, 4.4, 22.58], [1.28, 16.13, 22.35], [0.65, 2.44, 22.07], [3.79, 14.92, 22.1], [1.97, 0.8, 22.07], [3.91, 4.74, 21.8], [3.15, 2.31, 20.24], [1.93, 15.28, 19.97], [0.43, 0.32, 20.35], [1.48, 4.44, 20.45], [2.93, 17.08, 20.43], [4.52, 3.91, 20.0], [2.74, 12.59, 31.26], [3.83, 10.18, 30.5], [4.31, 5.3, 30.11], [1.32, 8.8, 30.2], [0.35, 12.43, 30.0], [3.82, 7.34, 30.17], [1.91, 10.8, 30.02], [1.25, 5.96, 29.68], [2.85, 12.15, 28.6], [2.29, 7.51, 28.7], [0.57, 10.49, 28.16], [3.6, 5.65, 28.11], [3.09, 9.29, 28.06], [4.84, 12.44, 27.87], [0.47, 7.72, 27.57], [3.83, 13.95, 26.66], [4.43, 9.18, 26.37], [1.23, 12.42, 26.2], [3.05, 7.46, 26.12], [3.76, 11.17, 26.13], [4.39, 5.71, 25.98], [1.35, 9.63, 25.61], [0.41, 7.11, 24.75], [2.39, 11.1, 24.41], [3.01, 5.61, 24.21], [3.76, 9.27, 24.2], [3.01, 13.1, 24.12], [2.36, 7.56, 23.96], [0.41, 11.57, 23.77], [1.31, 9.07, 22.92], [4.52, 12.96, 22.45], [3.61, 7.6, 22.01], [3.13, 11.13, 22.33], [1.19, 6.39, 22.17], [4.44, 9.49, 22.0], [1.33, 13.64, 21.17], [0.67, 11.05, 21.16], [1.67, 6.56, 19.93], [3.12, 9.77, 19.98], [3.83, 12.75, 20.31], [0.6, 8.46, 20.34], [2.19, 11.74, 19.7]], "relaxed_positions_A": [[0.78, 0.84, 7.41], [0.77, 3.52, 7.41], [3.3, 17.36, 7.14], [3.3, 4.39, 7.15], [4.55, 6.53, 8.04], [3.16, 2.18, 8.58], [1.88, 5.11, 9.37], [1.88, 7.95, 9.36], [4.38, 4.32, 9.41], [4.38, 0.03, 9.4], [0.73, 2.18, 10.12], [4.34, 6.53, 10.84], [3.14, 0.79, 11.55], [3.14, 3.56, 11.55], [0.62, 17.4, 11.55], [0.62, 4.36, 11.55], [1.89, 6.53, 12.25], [0.58, 2.18, 13.0], [4.38, 5.1, 13.71], [4.38, 7.95, 13.71], [1.87, 4.35, 13.71], [1.87, 0.0, 13.71], [3.16, 2.17, 14.46], [1.86, 6.52, 15.17], [0.58, 0.74, 15.93], [0.65, 3.56, 15.86], [3.1, 17.41, 15.94], [3.15, 4.37, 15.89], [4.45, 6.56, 16.59], [3.11, 2.25, 17.41], [2.01, 5.08, 18.13], [1.85, 7.86, 18.05], [4.53, 4.42, 17.91], [4.28, 0.04, 18.24], [0.61, 2.21, 18.65], [4.28, 6.34, 19.58], [0.78, 9.54, 7.41], [0.77, 12.22, 7.41], [3.3, 8.66, 7.14], [3.3, 13.09, 7.15], [4.55, 15.23, 8.04], [3.16, 10.88, 8.58], [1.88, 13.81, 9.37], [1.88, 16.65, 9.36], [4.38, 13.02, 9.41], [4.38, 8.73, 9.4], [0.73, 10.88, 10.12], [4.34, 15.23, 10.84], [3.14, 9.49, 11.55], [3.14, 12.26, 11.55], [0.62, 8.69, 11.55], [0.62, 13.06, 11.55], [1.89, 15.23, 12.25], [0.58, 10.88, 13.0], [4.38, 13.8, 13.71], [4.38, 16.65, 13.71], [1.87, 13.05, 13.71], [1.87, 8.7, 13.71], [3.15, 10.88, 14.46], [1.84, 15.21, 15.21], [0.59, 9.43, 15.92], [0.61, 12.29, 15.88], [3.12, 8.69, 15.91], [3.12, 13.08, 15.93], [4.43, 15.28, 16.65], [3.05, 10.87, 17.33], [1.86, 13.65, 18.25], [1.77, 16.57, 18.07], [4.41, 13.06, 18.03], [4.35, 8.63, 18.18], [0.57, 10.83, 18.6], [4.61, 15.2, 19.57], [0.06, 3.8, 31.28], [1.15, 1.39, 30.52], [1.63, 13.92, 30.14], [3.67, 0.01, 30.22], [2.7, 3.64, 30.02], [1.14, 15.96, 30.19], [4.26, 2.01, 30.04], [3.6, 14.58, 29.7], [0.17, 3.36, 28.62], [4.64, 16.12, 28.73], [2.92, 1.7, 28.18], [0.92, 14.26, 28.13], [0.41, 0.5, 28.09], [2.16, 3.65, 27.89], [2.82, 16.33, 27.59], [1.15, 5.16, 26.69], [1.75, 0.39, 26.39], [3.58, 3.63, 26.23], [0.37, 16.08, 26.14], [1.08, 2.39, 26.15], [1.71, 14.33, 26.0], [3.7, 0.85, 25.63], [2.79, 15.77, 24.77], [4.68, 2.31, 24.42], [0.42, 14.18, 24.19], [1.1, 0.56, 24.23], [0.29, 4.3, 24.2], [4.75, 16.13, 23.98], [2.76, 2.76, 23.56], [3.76, 0.28, 22.89], [1.52, 4.29, 22.53], [1.12, 16.07, 22.32], [0.34, 2.41, 22.26], [3.66, 14.85, 22.16], [1.81, 0.77, 22.14], [3.33, 4.73, 21.56], [2.67, 2.25, 20.48], [2.0, 15.19, 20.02], [0.4, 0.41, 20.44], [0.78, 4.27, 20.38], [2.91, 17.03, 20.46], [3.73, 3.79, 19.61], [2.57, 12.5, 31.28], [3.66, 10.09, 30.52], [4.14, 5.22, 30.14], [1.16, 8.71, 30.22], [0.18, 12.34, 30.02], [3.66, 7.26, 30.19], [1.74, 10.71, 30.04], [1.08, 5.88, 29.7], [2.69, 12.06, 28.62], [2.13, 7.42, 28.73], [0.4, 10.4, 28.18], [3.43, 5.56, 28.13], [2.92, 9.2, 28.09], [4.68, 12.35, 27.89], [0.31, 7.63, 27.59], [3.67, 13.86, 26.69], [4.27, 9.09, 26.39], [1.07, 12.33, 26.23], [2.88, 7.38, 26.14], [3.59, 11.09, 26.15], [4.23, 5.63, 26.0], [1.19, 9.55, 25.63], [0.24, 7.06, 24.8], [2.24, 11.01, 24.41], [2.83, 5.56, 24.15], [3.57, 9.18, 24.17], [2.9, 13.01, 24.17], [2.18, 7.49, 23.99], [0.24, 11.48, 23.83], [1.11, 8.99, 22.96], [4.44, 12.91, 22.51], [3.26, 7.57, 21.86], [2.98, 11.1, 22.31], [0.81, 6.27, 22.16], [4.24, 9.41, 22.01], [1.3, 13.54, 21.22], [0.52, 11.0, 21.21], [1.87, 6.6, 20.15], [3.08, 9.74, 19.96], [3.84, 12.77, 20.32], [0.6, 8.44, 20.39], [2.17, 11.72, 19.87]], "largest_force_eV_per_A": 0.078}, "notes_on_the_results": {"warnings": ["The joined cell has rearranged, moving an atom of B in Pd₅B₂ by 2.3 Å, and another search could end elsewhere.", "The crystals have begun to react or mix, and the values include that. These atoms have lost at least half of their shortest bonds to their own crystal, and are bonded to the other: 1 Pd of Pd₅B₂ (from B to Si)."]}, "run_times": ["structure search with the learned potential PET-MAD and D3 (156 atoms): 512 s on 16 vCPUs (Intel Xeon).", "r²SCAN+rVV10 relaxation of a slab in our DFT code, 7 runs (72 to 156 atoms): 165 to 1,821 s each on 16 vCPUs (Intel Xeon).", "r²SCAN+rVV10 single point of a slab in our DFT code, 7 runs (72 to 156 atoms): 54 to 463 s each on 16 vCPUs (AMD EPYC, Intel Xeon)."]}